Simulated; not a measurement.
{"formula": "VIBr3", "space_group": "Pmn2_1", "property": "relaxed structure and formation energy", "method": {"name": "r²SCAN+U+rVV10 (U = 1 eV on V)", "program": "dft", "known_error": "On oxides and halides with a U in our tests, it missed measured formation enthalpies by 0.03 eV per atom and volumes by 2% on average. Its competing phases and elements may have used any of our builds. Put on one zero, their energies agreed within 0.13 meV per atom in nine of ten, but about one magnetic run in fifty ended in another state."}, "notes": ["A learned potential took the relaxation's first steps, and DFT finished it. No distortion of lower symmetry was looked for, except any that an order of spins or orbitals brings, so the crystal may be unstable against one.", "The values with spin–orbit coupling rest on a further run, with no atom moved and the spins started along c. All the others leave it out.", "The hull is built from a list of measured and predicted phases of these elements, in the same method. Most of those were relaxed by a learned potential and then loosely by DFT, which in a few left the potential's cell as it was.", "The energies of the metals with a U, and of O₂, F₂ and Cl₂, each have a shift that is fitted to measured formation enthalpies.", "A label such as Br1 counts that element's sites, in the structure's order.", "The formation energy is relative to V's fitted energy, solid I₂ and solid Br₂.", "Our list of phases has no other structure of this formula, so none was compared.", "In our tests on five chlorides and bromides, the gap in r²SCAN with a U was up to 1.5 eV too narrow.", "r²SCAN+U+rVV10 can choose the wrong magnetic order, or give one to a crystal that really has none.", "A U can give moments to a compound with one d electron that really has none, as it does the metal SrVO₃, and VO₂, whose ions really pair."], "caution": "Some of these results are doubtful; see the notes after them.", "structure": {"cell": {"a": 7.955, "b": 6.88, "c": 6.497}, "sites": [["V", "2a", 0, 0.1851, 0], ["I", "2a", 0, 0.8399, 0.1177], ["Br", "2a", 0, 0.2013, 0.6472], ["Br", "4b", 0.2409, 0.3287, 0.1198]], "relaxed_in": "r²SCAN+U+rVV10 (U = 1 eV on V)", "before_relaxation": {"source": "a calculated one from the Alexandria database", "space_group": "Pmn2_1", "cell": {"a": 8.734, "b": 7.45, "c": 7.181}, "sites": [["V", "2a", 0, 0.1882, 0], ["I", "2a", 0, 0.8682, 0.1067], ["Br", "2a", 0, 0.1945, 0.6799], ["Br", "4b", 0.216, 0.3283, 0.112]]}}, "values": {"formation_energy_eV_per_atom": -0.656, "energy_above_hull_meV_per_atom": 183, "band_gap_eV": 0.47, "gap_is_direct": false, "least_direct_gap_eV": 0.51, "density_g_per_cm3": 3.9, "volume_Å3_per_atom": 35.56, "magnetic_order": "ferromagnetic", "kind_of_order_is_decided_in_this_method": true, "net_moment_μB_per_formula_unit": 1.0, "formation_energy_with_spin_orbit_eV_per_atom": -0.652, "band_gap_with_spin_orbit_eV": 0.43, "dimensions_of_bonding": 0, "is_polar": true, "nearest_neighbours_Å": {"V–Br": 2.29, "V–I": 2.5}, "neighbours": {"V": "3 Br at 2.29 Å and 1 I at 2.50 Å [VBr₃I tetrahedron]", "I": "1 V at 2.50 Å", "Br1": "1 V at 2.29 Å", "Br2": "1 V at 2.29 Å"}, "lowest_mixture_of_other_formulas": [{"formula": "VBr3", "space_group": "P-1", "share_of_atoms": 0.8, "formation_energy_eV_per_atom": -1.048, "structure_is_by_analogy": true}, {"formula": "I2", "share_of_atoms": 0.2}], "energy_above_that_mixture_meV_per_atom": 183}, "notes_on_the_results": {"notes": ["The strongest bonds, judged by their lengths, form separate VIBr₃ groups, and the shortest contact between those is Br–Br at 3.84 Å.", "Occupations of the d shells' natural orbitals, out of 1 for each spin, with U = 1 eV on V: V, majority 0.99, 0.42, 0.36, 0.33, 0.32 and minority 0.30, 0.27, 0.26, 0.19, 0.13.", "The electrons with a U may settle in several states, and this is the lowest that a search found in this cell.", "The band gap is indirect, from the zone-boundary point k = (0, 0.5, 0) to the zone-boundary point k = (0.5, 0.5, 0.5). Both edges of the gap belong to the majority spin. The least direct gap within one spin lies at the zone-boundary point k = (0, 0.5, 0). Here k is in the reciprocal axes of the conventional cell.", "Spin–orbit coupling changes the gap by at most a third, and on average narrows the direct gaps by under a third of the least one, so the bands are taken not to be inverted by it."]}, "run_times": {"relaxation_and_ground_state": ["The learned potential PET-OMat, first guess at the structure, which DFT may not use (10 atoms): 8 s on 4 vCPUs (AMD EPYC).", "r²SCAN+U+rVV10 single point, 12 runs: from 17 s (10 atoms, 3×3×3 k-mesh, spin-polarised, light settings) to 45 s (10 atoms, 48 k-points, spin-polarised, light settings) on 4 vCPUs (Intel Xeon), summing to 5.9 min.", "r²SCAN+U+rVV10 single point, 9 runs (spin-polarised): from 13 s (10 atoms, 48 k-points, light settings) to 23 s (20 atoms, 16 k-points, light settings) on 16 vCPUs (Intel Xeon), summing to 2.7 min.", "r²SCAN+U+rVV10 search for the lowest filling of the orbitals, 2 runs (10 atoms, 8 k-points, spin-polarised, light settings): 24 s to 2.4 min each on 4 vCPUs (Intel Xeon).", "r²SCAN+U+rVV10 relaxation, 5 runs (spin-polarised): from 22 s (10 atoms, 54 k-points, 2 steps) to 73 s (20 atoms, 54 k-points, 2 steps) on 16 vCPUs (Intel Xeon), summing to 3.2 min.", "r²SCAN+U+rVV10 single point with band energies, 3 runs (10 atoms, spin-polarised): from 21 s (36 k-points, bands at 18 k-points) to 41 s (108 k-points, bands at 93 k-points) on 16 vCPUs (Intel Xeon), summing to 89 s.", "r²SCAN+U+rVV10+SOC single point with band energies, 2 runs (10 atoms, 36 k-points): 17 s (with a search for the band edges over many further k-points) and 26 s (bands at 18 k-points) on 16 vCPUs.", "Together these used 2.8 vCPU-hours."]}}